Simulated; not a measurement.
{"formula": "As2Te2S", "space_group": "R-3m", "property": "electric field gradients and quadrupole couplings", "method": {"name": "r²SCAN+rVV10", "program": "dft", "known_error": "In our tests on 74 crystals, 83 quadrupole couplings of various elements lay typically 10% from the measured ones, and within 25% four times in five, though small ones can be far off."}, "notes": ["The gradients are for atoms at rest. Vzz is the tensor's principal value of largest size. A coupling is the size of eQVzz/h, for the isotope's tabulated quadrupole moment Q (Stone, IAEA, INDC(NDS)-0833, 2021).", "Spin–orbit coupling is left out, which can move the gradients at and beside Te. In our tests it moved some heavy elements' by next to nothing, and Bi's in Bi₂Se₃ by over half.", "The remaining notes are on the crystal's structure and ground state.", "Without spin–orbit coupling, a narrow gap in r²SCAN+rVV10 of a compound of Sb, Te, Hg or Tl can be too wide as well as too narrow.", "With spin–orbit coupling a gap in r²SCAN+rVV10 is usually too narrow, so it needn't be nearer the real one than the gap without."], "values": {"sites": {"As": {"Vzz_1e21_V_per_m2": 0.53, "asymmetry": 0.0, "Vzz_axis": "along c", "isotope": "75As", "quadrupole_coupling_size_MHz": 3.97, "highest_NQR_line_MHz": 1.99}, "Te": {"Vzz_1e21_V_per_m2": -7.08, "asymmetry": 0.0}, "S": {"Vzz_1e21_V_per_m2": -0.147, "asymmetry": 0.0, "isotope": "33S", "quadrupole_coupling_size_MHz": 0.247, "highest_NQR_line_MHz": 0.124}}}, "structure": {"cell": {"a": 3.903, "c": 29.141}, "sites": [["As", "6c", 0, 0, 0.3867], ["Te", "6c", 0, 0, 0.2241], ["S", "3a", 0, 0, 0]], "relaxed_in": "r²SCAN+rVV10", "starting_structure": "a calculated one from the Alexandria database"}, "ground_state": {"method": "r²SCAN+rVV10", "program": "dft", "energy_above_hull_meV_per_atom": 31, "magnetic_order": "none"}, "notes_on_the_results": {"notes": ["By Löwdin's projections, As's p orbital along the axis of Vzz holds 0.95 electrons, and the two across it 0.96 each on average. These counts move charge from anions to cations, so they compare only between sites with like neighbours, and to about 0.03 electron. So small an imbalance says little about the gradient."]}, "run_times": {"this_property": ["r²SCAN+rVV10 single point with electric field gradients (5 atoms, 432 k-points): 8 s on 4 vCPUs (Intel Xeon).", "r²SCAN+rVV10 single point (5 atoms, 432 k-points): 11 s on 4 vCPUs (Intel Xeon).", "Together these used 76 vCPU-seconds."]}}